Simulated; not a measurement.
{"formula": "ZrS3", "space_group": "Cmcm", "property": "point defect", "of": {"defect": "N on S's site", "site": ["S", "8g", 0.2015, 0.9118, 0.25]}, "method": {"name": "r²SCAN+rVV10 supercell at one k-point, searched from several starting structures in PBEsol, corrected for its size, and set against HSE06's band edges", "program": "VASP 6.6.1, with our DFT code for the band edges and the permittivity, and pydefect 0.10.1 for the correction", "known_error": "Twenty-four acceptors' levels were 0.26 eV from measured ones on average, and mostly too deep; formation energies were 0.5 eV off for Schottky and Frenkel pairs, nearly all in halides, and a like calculation of neutral oxygen vacancies was 0.8 eV off."}, "notes": ["Charges from +1 to −1 were calculated, in a supercell of 48 atoms whose images lie 10.1 Å apart. There, at one mean-value k-point, away from Γ, VASP relaxed eleven defect structures with PBEsol, and then, with r²SCAN+rVV10, the best at each charge that the defect held. A relaxation stops, often at its first step in the second functional, once it is predicted to gain under 4 meV more in the first or 8 meV in the second, and that gain is counted. One that runs out of steps may have up to 50 meV left. The size correction (after Kumagai and Oba) uses a static permittivity of 5.6 to 15.1 by axis. Of two sites it is on the one that is lowest at a charge of −1, by 0.58 eV in PBEsol. Its other charges were started only there, and on another site its levels may differ.", "N₂ is taken as no richer than at 1000 K and 1 bar, and all else is at 0 K.", "The remaining notes are on the crystal's structure and ground state.", "The gap in r²SCAN+rVV10 is typically 20 to 30% too narrow, by our tests."], "caution": "Some of these results are doubtful; see the notes after them.", "values": {"host_band_gap_eV": 1.82, "stable_charges": [1, 0, -1], "transition_levels": [{"charges": "+1/0", "above_valence_band_eV": 0.14, "below_conduction_band_eV": 1.68}, {"charges": "0/-1", "above_valence_band_eV": 1.09, "below_conduction_band_eV": 0.74}], "formation_energy_with_fermi_level_at_valence_band_top_eV": {"+1": 2.42, "0": 2.56, "-1": 3.65}, "formation_energy_with_fermi_level_in_mid_gap_eV": 2.56, "growth_for_these_energies": {"favours_the_defect": "most", "chemical_potentials_from_elements_at_0_K_eV": {"N": -1.03, "S": -0.34}, "in_equilibrium_with": ["N₂ gas at 1000 K and 1 bar", "solid ZrS₂ from the Materials Project"]}, "unpaired_electrons": {"+1": 0, "0": 1, "-1": 0}, "capture_of_a_carrier": {"charge_before": -1, "captures": "hole", "zero_phonon_line_eV": 1.09, "relaxation_energy_eV": 0.4, "mean_phonon_energy_meV": 37, "huang_rhys_factor": 10.9, "classical_barrier_to_nonradiative_capture_eV": 0.29, "emission_peak_if_radiative_eV": 0.69, "emission_width_at_300_K_eV": 0.37}}, "structure": {"cell": {"a": 5.144, "b": 18.237, "c": 3.637}, "sites": [["Zr", "4c", 0, 0.1742, 0.25], ["S", "4c", 0, 0.7233, 0.25], ["S", "8g", 0.2015, 0.9118, 0.25]], "relaxed_in": "r²SCAN+rVV10", "starting_structure": "a calculated one from the Alexandria database"}, "ground_state": {"method": "r²SCAN+rVV10", "program": "our DFT code", "energy_above_hull_meV_per_atom": 7, "magnetic_order": "none"}, "notes_on_the_results": {"notes": ["Aligned by the mean electrostatic potential, HSE06's valence-band top lies 0.37 eV below r²SCAN+rVV10's, and its conduction-band bottom 0.19 eV above r²SCAN+rVV10's, whose gap is 1.27 eV with the supercell's settings. Unless it is said below, a deep level stays put while those edges move, so its depth changes by that edge's shift.", "At a charge of −1, it has 1 S at 1.76 Å and 2 Zr at 2.10 Å, where S had 1 S at 2.07 Å, and lies 0.6 Å off the site. At a charge of 0, with one unpaired electron and 79% of the atoms' spin on one N and one S, it has 1 S at 1.67 Å, where S had 1 S at 2.07 Å, and lies 0.7 Å off the site. At a charge of +1, it has 1 S at 1.63 Å, where S had 1 S at 2.07 Å, and lies 1.1 Å off the site.", "At a charge of −1 the defect can capture a hole from the valence-band top, which frees 1.09 eV. The atoms then move, by 2.1 amu^½ Å in mass-weighted distance, and give 0.40 eV to phonons, so the emission peaks at 0.69 eV. Of that relaxation, 0.07 eV is the correction for the cell's size, mostly for the ions' polarisation beyond it. The motion and its forces are only those within the cell. By the forces that set off that motion, the phonons' mean energy is 37 meV, and so the Huang–Rhys factor is 11. That makes the band 0.29 eV wide at half its height in the cold, and 0.37 eV at 300 K. The two states' parabolas cross 0.29 eV up, which is the classical barrier to capture without light. Any error in HSE06's gap passes into these energies. Stiff modes rule the phonons' mean energy, so the Huang–Rhys factor is a lower bound. In our tests in GaN, this method's emission peaks were 0.15 to 0.9 eV too low.", "The level (+1/0) lies inside r²SCAN's own valence band, and would leave the gap if it moved with that edge to HSE06's. Only the nearest neighbours are listed, so longer bonds may be left out.", "The remaining notes are on the crystal's structure and ground state.", "The crystal lies 7 meV per atom above another structure of this formula, one from the Materials Project in space group P2_1/m."]}, "run_times": {"this_property": ["Our DFT code, r²SCAN single point, 2 runs (8 atoms): 4 s (60 k-points) and 17 s (200 k-points) on 4 vCPUs.", "Our DFT code, r²SCAN single point with band energies, 2 runs (8 atoms, 60 k-points): 6 s (bands at 4 k-points) and 22 s (bands at 83 k-points) on 4 vCPUs.", "Our DFT code, HSE06 single point with band energies (8 atoms, 96 k-points, bands at 1 k-point): 38 s on 16 vCPUs (AMD EPYC).", "Our DFT code, r²SCAN single point with band energies (8 atoms, 140 k-points, bands at 4 k-points): 6 s on 4 vCPUs (AMD EPYC).", "Our DFT code, r²SCAN DFPT Γ-point phonons, permittivity and Born charges with their ground state (8 atoms, 120 k-points, further k-points of its own for the field's response): 26 s on 16 vCPUs (AMD EPYC).", "pydefect, finite-size charge corrections, 11 runs: 2 to 3 s each on 4 vCPUs (Intel Xeon), summing to 24 s.", "Its runs, timed or not, include those on the perfect crystal, and any on an element, but not those behind its hull of competing phases."]}}